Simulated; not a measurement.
{"material": "amorphous Si₃₆Se₃₃Te₃₁", "family": "selector and phase-change alloys", "design": {"base": "Te", "second": "Si", "second_percent": 36, "third": "Se", "third_percent": 33, "fourth": null, "fourth_percent": 0}, "nominal_atomic_percent": {"Se": 33.0, "Si": 36.0, "Te": 31.0}, "method": "One cell of this glass, which learned potentials quenched from the melt and DFT then relaxed. One cell's values scatter about the glass's. The melts were cooled under a load, which was chosen to bring six trial glasses near their measured densities. So fast a quench leaves more disorder than a real glass has, and the composition may really crystallise or unmix. VASP then calculated the cells in r²SCAN+rVV10 at one k-point, without spin. A cell counts as relaxed if no force is over 0.15 eV/Å. A learned potential proposes how the ions follow a strain or a field, and directions in which it slides are pinned. That can leave one cell's modulus a fifth too high. The moduli are Voigt's averages, an upper bound. Neighbours are counted within 0.4 Å of the sum of their covalent radii but not across four-membered rings, and their means are over the atoms. The mean bond length averages each kind of bond's median. The formation energy is from the elements' crystals and molecules, whose runs had their own cutoff and k-meshes, with no correction. The electrons' responses are plain r²SCAN's. The spectrum is of independent electrons on a finer mesh, with the empty bands raised by HSE06's shift. Tauc's line is fitted where α is 100,000 to 400,000 per cm. The index is at 1550 nm, from that spectrum alone. The index leaves out the defects' absorption, below the Tauc gap or under 0.25 eV in r²SCAN. A nearly gapless cell's index can be a fifth from the others'.", "check_against_measurements": {"summary": "Against measurements on chalcogenide films and glasses, this method's mean error, and its root-mean-square error in a change, were: density 3% low and 4% (32 cases, and 1 with no value); Young's modulus 14% low and 20% (32 cases); index 7% high and 11% (18 cases); dielectric constant κ 4% high and 24% (8 cases, and 2 with no value); Tauc gap 22% low and 29% (27 cases). Over amorphous materials of all sorts, they were 1% high and 2% for 50 bond lengths, and 1% high and 13% for 53 coordination numbers. Between like materials the Tauc gap did no better than predicting no change. There were too few cases to judge dielectric constant κ. No formation energy or thermal conductivity was compared.", "properties": {"density": {"bar": "met", "least_change_taken_as_resolved": "10%"}, "Young's modulus": {"bar": "missed, with an error in a change of 20%, against a bar of 13% and 44% for predicting no change", "least_change_taken_as_resolved": "22%"}, "refractive index": {"bar": "missed, with an error in a change of 11%, against a bar of 3.5% and 22% for predicting no change", "least_change_taken_as_resolved": "13%"}, "mean bond length": {"bar": "missed, with an error in a change of 2.7% among films, against a bar of 2% and 22% for predicting no change", "least_change_taken_as_resolved": "4%"}, "mean coordination number": {"bar": "missed, with an error in a change of 13% (15% among films), against a bar of 10% and 69% for predicting no change", "least_change_taken_as_resolved": "17%"}}, "failed": {"Tauc gap, between like materials": "an error in a change of 29%, against a bar of 9% and 24% for predicting no change"}}, "atoms_in_the_cell": {"Se": 33, "Si": 36, "Te": 31}, "density_g_per_cm3": 3.86, "youngs_modulus_gpa": 15.772, "mean_coordination": 2.74, "mean_bond_length_angstrom": 2.411, "formation_energy_ev_per_atom": -0.178, "static_dielectric_constant": 8.082, "refractive_index": 2.541, "tauc_gap_ev": 1.67, "bulk_modulus_gpa": 13.997, "shear_modulus_gpa": 6.01, "electronic_dielectric_constant": 6.297, "hse06_gap_between_levels_at_gamma_ev": 1.48, "failures": [], "structure_from_the_learned_potential": {"cubic_cell_side_angstrom": 14.741, "positions_angstrom": {"Se": [[6.96, 10.833, 0.752], [13.443, 8.697, 0.224], [4.271, 1.199, 5.194], [7.874, 14.695, 0.177], [4.371, 0.475, 1.32], [7.579, 3.482, 7.764], [3.73, 7.293, 9.033], [5.951, 4.911, 10.817], [13.067, 13.279, 2.152], [7.32, 2.095, 3.199], [12.473, 0.696, 11.202], [10.765, 9.782, 10.159], [6.304, 10.106, 4.72], [3.7, 3.615, 7.885], [7.803, 11.398, 11.776], [10.14, 8.776, 2.247], [2.478, 3.366, 13.449], [9.847, 2.917, 13.0], [7.479, 0.841, 11.408], [13.701, 4.353, 12.28], [6.23, 13.19, 3.547], [4.206, 10.605, 9.522], [3.35, 12.168, 5.9], [10.719, 5.037, 1.803], [1.982, 12.828, 0.513], [7.602, 0.394, 6.364], [10.166, 11.067, 14.602], [7.157, 8.876, 9.379], [3.172, 3.692, 2.637], [10.006, 4.219, 5.409], [13.172, 5.964, 4.655], [1.336, 13.06, 10.357], [6.487, 3.156, 14.469]], "Si": [[0.378, 4.75, 4.863], [11.649, 4.415, 3.821], [10.999, 1.635, 9.67], [7.95, 1.714, 13.463], [14.61, 12.102, 0.948], [2.844, 9.071, 14.096], [13.661, 2.605, 10.742], [0.276, 3.66, 14.034], [8.59, 9.102, 0.599], [12.092, 10.238, 13.908], [4.888, 5.323, 8.795], [1.902, 7.179, 7.577], [6.316, 0.521, 4.503], [9.288, 6.658, 2.587], [2.369, 11.317, 13.531], [1.448, 3.731, 8.353], [8.664, 9.39, 11.013], [7.968, 4.224, 9.876], [6.265, 10.72, 13.319], [6.628, 13.284, 7.298], [10.609, 13.114, 7.059], [5.624, 12.116, 5.459], [14.693, 9.889, 1.71], [14.505, 1.906, 2.365], [0.658, 11.471, 11.903], [9.078, 2.401, 10.889], [12.11, 9.104, 11.909], [6.444, 1.426, 1.207], [3.343, 1.467, 3.121], [3.65, 12.669, 10.171], [12.906, 12.177, 4.208], [8.874, 6.148, 4.827], [8.182, 7.226, 8.113], [3.444, 10.398, 7.314], [6.682, 5.553, 7.334], [0.886, 3.916, 2.733]], "Te": [[9.476, 8.184, 6.191], [14.204, 13.272, 6.102], [12.325, 1.979, 3.666], [10.428, 12.592, 4.577], [0.269, 5.899, 8.953], [5.126, 8.537, 12.923], [5.06, 8.644, 6.472], [2.324, 6.334, 5.234], [13.449, 12.428, 13.378], [14.604, 5.417, 1.029], [8.65, 12.189, 8.379], [11.057, 0.86, 7.288], [4.864, 14.44, 8.88], [6.387, 5.679, 4.863], [1.262, 1.965, 10.119], [9.663, 6.083, 9.744], [8.657, 7.722, 13.011], [12.646, 11.847, 7.909], [1.237, 0.108, 3.349], [1.72, 7.274, 12.727], [14.082, 1.423, 14.675], [11.404, 6.862, 12.859], [12.244, 3.749, 9.054], [4.452, 12.638, 12.742], [0.343, 2.71, 6.344], [2.337, 8.984, 1.851], [13.66, 9.764, 3.997], [14.448, 9.322, 10.87], [7.154, 6.947, 1.335], [3.549, 5.577, 14.081], [1.097, 9.562, 7.395]]}}, "structure_relaxed_by_dft": {"cubic_cell_side_angstrom": 14.825, "positions_angstrom": {"Se": [[7.08, 10.591, 0.964], [13.572, 8.815, 0.204], [4.224, 1.163, 5.178], [7.926, 14.767, 0.204], [4.433, 0.399, 1.359], [7.775, 3.546, 7.848], [3.809, 7.311, 9.072], [5.99, 4.859, 10.866], [13.029, 13.46, 2.17], [7.317, 2.09, 3.248], [12.557, 0.662, 11.123], [10.765, 9.896, 10.282], [6.487, 10.173, 4.896], [3.784, 3.706, 7.804], [7.625, 11.331, 12.022], [10.462, 8.701, 2.437], [2.503, 3.28, 13.538], [9.888, 2.85, 13.101], [7.477, 0.841, 11.492], [13.832, 4.229, 12.267], [6.301, 13.251, 3.615], [4.352, 10.835, 9.42], [3.366, 12.116, 5.79], [10.899, 4.939, 1.887], [1.791, 13.113, 0.351], [7.525, 0.441, 6.459], [10.304, 11.127, 0.08], [7.206, 8.91, 9.468], [3.222, 3.692, 2.572], [10.187, 4.198, 5.516], [13.316, 5.99, 4.691], [1.126, 12.98, 10.059], [6.508, 3.127, 14.589]], "Si": [[0.456, 4.798, 4.831], [11.82, 4.399, 3.914], [11.023, 1.663, 9.705], [7.966, 1.688, 13.557], [14.56, 12.318, 0.894], [2.543, 9.314, 14.054], [13.817, 2.546, 10.702], [0.337, 3.632, 14.059], [8.964, 9.185, 0.786], [12.152, 10.287, 13.967], [4.994, 5.345, 8.829], [1.982, 7.172, 7.628], [6.298, 0.512, 4.549], [9.538, 6.609, 2.67], [2.182, 11.606, 13.447], [1.558, 3.741, 8.356], [8.679, 9.476, 11.142], [8.066, 4.22, 10.001], [6.837, 9.899, 13.643], [6.53, 13.417, 7.379], [10.518, 13.207, 7.135], [5.66, 12.175, 5.521], [14.724, 10.113, 1.671], [14.601, 1.958, 2.38], [0.452, 11.669, 11.839], [9.124, 2.359, 10.985], [12.086, 9.096, 12.0], [6.485, 1.394, 1.24], [3.364, 1.475, 3.082], [3.472, 12.787, 10.159], [12.9, 12.343, 4.225], [9.093, 6.146, 4.934], [8.301, 7.26, 8.295], [3.513, 10.442, 7.312], [6.837, 5.601, 7.428], [0.94, 3.961, 2.691]], "Te": [[9.678, 8.14, 6.38], [14.122, 13.471, 6.169], [12.527, 1.979, 3.842], [10.395, 12.628, 4.638], [0.371, 5.879, 9.044], [4.726, 8.731, 12.935], [5.161, 8.666, 6.536], [2.37, 6.417, 5.239], [13.333, 12.562, 13.404], [0.002, 5.473, 0.947], [8.555, 12.349, 8.518], [11.0, 0.862, 7.325], [4.723, 14.58, 8.857], [6.594, 5.741, 4.943], [1.311, 1.861, 9.991], [9.698, 6.143, 10.054], [8.574, 7.944, 13.253], [12.613, 11.983, 7.94], [1.24, 0.151, 3.333], [1.568, 7.381, 12.646], [13.969, 1.545, 14.819], [11.736, 6.86, 12.856], [12.327, 3.747, 9.077], [4.192, 12.857, 12.578], [0.436, 2.769, 6.341], [2.271, 9.2, 1.754], [13.894, 10.02, 4.038], [14.4, 9.482, 10.934], [7.424, 6.875, 1.434], [3.555, 5.662, 13.743], [1.171, 9.556, 7.512]]}}, "run_times": ["melt and quench on a learned NEP in LAMMPS, and an anneal on PET-MAD-S 1.6, 6 runs (100 atoms): 916 to 1,300 s each on 4 vCPUs (AMD EPYC).", "r²SCAN+rVV10 relaxation in VASP, 6 runs (100 atoms): 611 to 2,342 s each on 16 vCPUs (AMD EPYC, Intel Xeon).", "r²SCAN response to a field in VASP, 4 runs (100 atoms): 1,673 to 2,777 s each on 16 vCPUs (AMD EPYC, Intel Xeon).", "r²SCAN+rVV10 force constants in VASP, 4 runs (100 atoms): 589 to 992 s each on 16 vCPUs (AMD EPYC, Intel Xeon).", "r²SCAN+rVV10 elastic constants in VASP, 6 runs (100 atoms): 1,105 to 2,338 s each on 16 vCPUs (AMD EPYC, Intel Xeon).", "HSE06 levels in VASP, 4 runs (100 atoms): 146 to 283 s each on 16 vCPUs (AMD EPYC).", "r²SCAN optical spectrum in VASP, 4 runs (100 atoms): 564 to 742 s each on 16 vCPUs (AMD EPYC, Intel Xeon)."]}